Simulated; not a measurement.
{"formula": "PuRu", "space_group": "Pm-3m", "property": "Mössbauer parameters", "of": {"nucleus": "99Ru"}, "method": {"name": "r²SCAN", "program": "dft", "known_error": "In our tests its isomer shifts missed 11 measured ones by 0.06 mm/s on average, of a range of 1.9."}, "notes": ["The parameters are for atoms at rest. Velocities are for the γ ray of 89.4 keV.", "The hyperfine field rests on the calculated magnetic order, leaves out its orbital and dipolar parts, which can be as large, and isn't given as a value. In our tests on two oxides, with parallel spins, it was 0.9 and 2.9 times the measured one.", "The isomer shift is against Ru metal, from the density at the nucleus by a straight line that is fitted to the measured shifts of 11 sites. Four of those are complex ions, which we calculated in salts of our own choice.", "The values leave out spin–orbit coupling.", "The remaining notes are on the crystal's structure and ground state.", "A partly filled 5f shell has several states in r²SCAN, and a calculation can end in one that is up to 0.1 eV per atom above the lowest, with another gap and another ranking of the magnetic orders. In our tests, r²SCAN's volumes for metals with moments on plutonium ran from 6% too small to 10% too large.", "The ground state's moments on plutonium are the spins alone, without the orbital moments that spin–orbit coupling brings. The real moments on plutonium, and their order, may be quite different, and in many such metals they vanish.", "DFT can miss strong correlation in the 5f bands of plutonium, so the real states at the Fermi level may be quite different.", "The magnetic orders were compared without spin–orbit coupling, which is strong on Ru, and can change which is lowest.", "r²SCAN can give a metal moments that are too large, or that the real one lacks, and can choose the wrong order."], "values": {"sites": {"Ru": {"isomer_shift_mm_per_s": -0.03, "quadrupole_coupling_mm_per_s": 0, "contact_hyperfine_field_T": null}}}, "structure": {"cell": {"a": 3.397}, "sites": [["Pu", "1a", 0, 0, 0], ["Ru", "1b", 0.5, 0.5, 0.5]], "relaxed_in": "r²SCAN", "starting_structure": "a measured one from the Crystallography Open Database"}, "ground_state": {"method": "r²SCAN", "program": "dft", "energy_above_hull_meV_per_atom": 25, "magnetic_order": "ferrimagnetic"}, "notes_on_the_results": {"notes": ["At Ru the calculation gives a contact hyperfine field of −4.6 T, counted as positive along the crystal's net spin moment.", "By Löwdin's projections, Ru's d orbitals hold 7.25 electrons. These counts move charge from anions to cations, so they compare only between sites with like neighbours, and to about 0.03 electron."]}, "run_times": {"this_property": ["r²SCAN single point with electric field gradients, 2 runs (2 atoms, spin-polarised): 48 s (9,826 k-points) and 93 s (24,334 k-points) on 4 vCPUs (AMD EPYC).", "r²SCAN single point (2 atoms, 5,488 k-points, spin-polarised): 20 s on 4 vCPUs (AMD EPYC).", "Together these used 11 vCPU-minutes."]}}